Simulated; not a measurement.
{"formula": "K2LiSrCl5", "space_group": "Cmc2_1", "property": "Bader charges", "method": {"name": "r²SCAN+rVV10, with Bader's analysis of the density", "program": "our DFT code", "known_error": "In our tests on over 100 crystals, our DFT code's and VASP's mean charges of an element differed by 0.01 e in the median, and by about 0.3 e at most, in perchlorates, where our DFT code's match a calculation with all the electrons."}, "notes": ["A Bader charge is not an oxidation state: in a salt it's usually smaller, and in an alloy it also counts how the atoms share the space.", "Our own script averages the atoms' charges, and gives any maximum of the density on a bond between two like atoms of a non-metal or metalloid to those atoms.", "The remaining notes are on the crystal's structure and ground state.", "The gap of a halide in r²SCAN+rVV10 is typically 25 to 35% too narrow, by our tests."], "caution": "The crystal's structure or ground state is in some doubt; see the notes after the results.", "structure": {"cell": {"a": 4.251, "b": 17.743, "c": 12.717}, "sites": [["K", "4a", 0, 0.1078, 0], ["K", "4a", 0, 0.1225, 0.3863], ["Li", "4a", 0, 0.4983, 0.2252], ["Sr", "4a", 0, 0.2039, 0.6863], ["Cl", "4a", 0, 0.0428, 0.6596], ["Cl", "4a", 0, 0.2909, 1.0341], ["Cl", "4a", 0, 0.3009, 0.337], ["Cl", "4a", 0, 0.3662, 0.6882], ["Cl", "4a", 0, 0.5003, 0.9072]], "relaxed_in": "r²SCAN+rVV10", "starting_structure": "a calculated one from the Alexandria database"}, "values": {"mean_charges_e": {"K": 0.86, "Li": 0.9, "Sr": 1.61, "Cl": -0.85}, "mean_basin_volumes_Å3": {"K": 20.8, "Li": 3.7, "Sr": 18.5, "Cl": 35.2}}, "ground_state": {"method": "r²SCAN+rVV10", "program": "our DFT code", "energy_above_hull_meV_per_atom": 24, "magnetic_order": "none"}, "notes_on_the_results": {"notes": ["The remaining notes are on the crystal's structure and ground state.", "The crystal's relaxation moved far from the starting structure."]}, "run_times": {"this_property": ["Our DFT code, r²SCAN+rVV10 single point with Bader charges (18 atoms, 96 k-points): 9 s on 16 vCPUs (AMD EPYC)."]}}